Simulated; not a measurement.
{"formula": "Ba3VO5", "space_group": "I4/mcm", "property": "band gap and magnetic moments under pressure", "method": {"name": "r²SCAN+U (U = 1 eV on V), from cells of slightly less and more volume with the shape and atoms relaxed, at 0 K", "program": "dft", "known_error": "In our tests of r²SCAN on nine mostly stiff crystals without moments, the gap's dE/d ln V was on average 1.0 eV from the measured one and its dE/dP 7 meV per GPa, though a soft crystal's error per GPa can be many times that, and those tests say nothing of a magnet's slopes."}, "notes": ["The remaining notes are on the crystal's structure and ground state.", "r²SCAN+U can choose the wrong magnetic order, or give one to a crystal that really has none.", "A U can give moments to a compound with one d electron that really has none, as it does the metal SrVO₃, and VO₂, whose ions really pair."], "caution": "Some of these results are doubtful; see the notes after them.", "structure": {"cell": {"a": 7.27, "c": 11.89}, "sites": [["Ba", "4a", 0, 0, 0.25], ["Ba", "8h", 0.1796, 0.6796, 0], ["V", "4b", 0, 0.5, 0.25], ["O", "4c", 0, 0, 0], ["O", "16l", 0.1358, 0.6358, 0.344]], "relaxed_in": "r²SCAN+U (U = 1 eV on V)", "starting_structure": "a calculated one from the Materials Project"}, "values": {"gap_slope_with_pressure_meV_per_GPa": -4.8, "gap_slope_with_log_volume_eV": 0.37, "least_direct_gap_slope_with_log_volume_eV": 0.48, "log_moment_slope_with_log_volume": 0.09, "hydrostatic_bulk_modulus_GPa": 76.5}, "ground_state": {"method": "r²SCAN+U", "program": "dft", "energy_above_hull_meV_per_atom": 0, "band_gap_eV": 1.04, "magnetic_order": "antiferromagnetic", "kind_of_order_is_decided_in_this_method": false}, "notes_on_the_results": {"notes": ["With 2% less and more volume (steps of 0.02 in ln V), and the shape and atoms relaxed, in the same magnetic order, the pressure changes by +1.60 and −1.46 GPa, which is a bulk modulus of 76.5 GPa. Each 1% of volume changes a by 0.41% and c by 0.17%.", "The r²SCAN+U gap changes by −8 meV when squeezed and by +7 meV when stretched, so dE/d ln V is 0.37 eV and dE/dP is −4.8 meV per GPa.", "The least direct gap changes by −10 meV when squeezed and by +9 meV when stretched, so its dE/d ln V is 0.48 eV and its dE/dP is −6.3 meV per GPa.", "The integral of the spin density's size, which is 0.13 μB per atom, changes by −0.18% when squeezed and by +0.17% when stretched, so d ln m/d ln V is 0.09.", "A slope of under 1 eV in the volume is within the method's error, so even its sign is unsure.", "The remaining notes are on the crystal's structure and ground state.", "The magnetic order is undecided, since the lowest states are too close to rank with confidence.", "The gap depends on the order: in r²SCAN+U and on the same k-points, another state, with a net moment of 1.0 μB per formula unit, has a gap that is 0.17 eV narrower."]}, "run_times": {"this_property": ["r²SCAN+U relaxation in a fixed cell, 5 runs (18 atoms, 5×5×5 k-mesh, spin-polarised): from 56 s (1 step) to 2.2 min (4 steps) on 16 vCPUs, summing to 8.1 min.", "r²SCAN+U single point with band energies, 3 runs (18 atoms, 5×5×5 k-mesh, bands at 33 k-points, spin-polarised): 26 to 60 s each on 16 vCPUs, summing to 2.2 min.", "Together these used 2.8 vCPU-hours."]}}